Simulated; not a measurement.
{"formula": "Zr2.875Rh0.125N4", "space_group": "Pnma", "property": "random alloy", "of": {"alloy": "(Zr1-xRhx)3N4", "x": 0.042}, "method": {"name": "r²SCAN on a special quasirandom cell of 56 atoms, at 0 K and without the entropy of mixing", "program": "The DFT code, and icet 4.0 for the arrangement", "known_error": "We have no test on such alloys, and in our tests on eight alloys of two metals, the mixing energy missed the measured or fitted one by 17 meV per atom on average, and by 48 in Cu–Au."}, "notes": ["In our tests two codes' mixing energies differed by up to 1.3 meV per atom, which here would be 0.08 eV in the interaction parameter.", "The cell holds a single Rh atom, so it shows an isolated impurity and no clusters.", "Rh could take 3 kinds of site, and which it prefers wasn't sought.", "The formation energy is relative to ω-Zr (lower in r²SCAN than its usual form), fcc Rh and N₂ molecules."], "structure": {"cell": {"a": 9.755, "b": 3.274, "c": 10.794}, "sites": [[{"Zr": 0.958, "Rh": 0.042}, "4c", 0.0687, 0.25, 0.1241], [{"Zr": 0.958, "Rh": 0.042}, "4c", 0.1072, 0.25, 0.5941], [{"Zr": 0.958, "Rh": 0.042}, "4c", 0.2283, 0.25, 0.8532], ["N", "4c", 0.0052, 0.25, 0.7736], ["N", "4c", 0.2627, 0.25, 0.2156], ["N", "4c", 0.3572, 0.25, 0.4828], ["N", "4c", 0.3959, 0.25, 0.9716]], "relaxed_in": "r²SCAN", "starting_structure": "one between the relaxed Zr3N4 and Rh3N4, both begun in the structure of Zr3N4, which is a calculated one from the Materials Project"}, "values": {"mixing_energy_meV_per_atom": 16.0, "interaction_parameter_eV_per_shared_site": 0.933, "formation_energy_eV_per_atom": -1.688, "net_spin_moment_μB_per_atom": 0.0, "density_g_per_cm3": 6.38, "volume_Å3_per_atom": 12.31, "volume_above_vegards_law_percent": -0.2}, "ground_state": {"method": "r²SCAN", "program": "dft", "energy_above_hull_meV_per_atom": 44}, "notes_on_the_results": {"notes": ["The cell has no gap in r²SCAN, so HSE06 wasn't run.", "Rh3N4 keeps this space group, but differs much from Zr3N4 in its atoms' places or its cell's shape, and the mixing energy and Vegard's law are taken from that form.", "Among measured and predicted phases the hull is of Zr3N4 (Pnma), solid N2 (Pa-3) and Rh, and lies 28 meV per atom below those end members.", "The mixing energy takes the end members on the cell's own k-points, and would be 16.0 meV per atom with them on their usual meshes. In our tests on small cells of metals, the k-points left errors of up to 4 meV per atom in the mixing energy.", "The cell's spins were started in the ferromagnetic order that was found for Rh3N4. No other start was tried, so a lower state may exist, and a real alloy's spins may be disordered. The mixing energy is taken from each end member's own lowest state, which for Zr3N4 has no moments.", "The cell ended with next to no moment.", "The structure is the supercell's average, in Zr3N4's symmetry, and the atoms lie up to 0.33 Å from its sites. A learned potential took the relaxation's first steps, and DFT finished it."]}, "run_times": {"this_property": ["r²SCAN single point (28 atoms, 32 k-points, spin-polarised): 23 s on 4 vCPUs (AMD EPYC).", "r²SCAN single point (28 atoms, 108 k-points): 11 s on 16 vCPUs (AMD EPYC).", "r²SCAN relaxation (28 atoms, 32 k-points, 6 steps): 8 s on 16 vCPUs (AMD EPYC).", "r²SCAN single point with band energies (28 atoms, 32 k-points, bands at 71 k-points): 11 s on 16 vCPUs (AMD EPYC).", "r²SCAN single point with band energies (28 atoms, 32 k-points, bands at 15 k-points): 12 s on 4 vCPUs (AMD EPYC).", "The learned potential PET-MAD, first guess at the structure, which DFT may not use (28 atoms): 15 s on 4 vCPUs (Intel Xeon).", "r²SCAN single point, 3 runs (28 atoms): from 18 s (108 k-points, light settings) to 43 s (40 k-points, spin-polarised) on 4 vCPUs (AMD EPYC), summing to 89 s.", "r²SCAN single point, 24 runs: from 13 s (28 atoms, 108 k-points, spin-polarised, light settings) to 3.9 min (28 atoms, 288 k-points, spin-polarised) on 16 vCPUs (AMD EPYC), summing to 18 min.", "r²SCAN relaxation, 11 runs: from 8 s (28 atoms, 48 k-points, 2 steps) to 5.1 min (56 atoms, 72 k-points, spin-polarised, 5 steps) on 16 vCPUs (AMD EPYC), summing to 24 min.", "r²SCAN single point with band energies (28 atoms, 288 k-points, bands at 231 k-points, spin-polarised): 3.7 min on 16 vCPUs (AMD EPYC).", "The learned potential PET-OMat, relaxations of the shaken end members, with the choice of their supercell (56 atoms): 33 s on 4 vCPUs (Intel Xeon).", "icet and the learned potential PET-OMat, search for a special quasirandom structure, and its relaxation to start DFT from (56 atoms): 42 s on 4 vCPUs (Intel Xeon).", "Together these used 12 vCPU-hours.", "Its runs, timed or not, include those on its pure end members."]}}